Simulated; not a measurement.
{"material": "amorphous Mo₅₇N₂₄Zn₁₉", "nominal_atomic_percent": {"Mo": 57.0, "N": 24.0, "Zn": 19.0}, "how_its_cells_were_made": "The learned potential PET-MAD-S 1.6 cooled 6 melts of about 100 atoms (starting temperature 3000 to 3500 K) at 65 to 77 K/ps, with its pressure corrected to DFT's, to 45% of their starting temperature, and then to 300 K in a few ps. VASP, in r²SCAN at one k-point, without spin, then relaxed each glass's atoms and volume at 0 K. Springs keep nitrogen atoms from pairing while a cell is hot, so a real melt might lose that nitrogen as gas. So fast a quench leaves more disorder than a real glass has, and the composition may really crystallise or unmix.", "cells": 5, "density": {"method": "The volume that VASP's r²SCAN gave after the learned potential's quench.", "known_error": "Against 31 measured amorphous metals it was 3% high on average, and its root-mean-square error in a change was 9%.", "g_per_cm3": 8.7}, "resistivity": {"method": "Calculated by the Kubo–Greenwood formula, in r²SCAN without spin, by our plane-wave PAW DFT code, at 500 eV on a shifted 3×3×3 mesh. The formula's delta function is broadened to a half-width of 0.1 eV at 1/e of its height. The cells' conductivities are averaged over the axes and then over the cells. The structure is VASP's relaxed one, with no thermal motion, so the temperature enters only by the Fermi function. Spin–orbit coupling, localisation beyond the cell, and a real sample's impurities, voids and surfaces are left out.", "known_error": "It narrowly missed our bar on 93 measured amorphous metals with under 40% of Mn, Fe and Co. It was about 10% low on average, and the root-mean-square error of the logarithm was 26% (32% among films), against 53% for one constant. By a split made afterwards, the 71 that are based on transition metals give 21% against 28%, with 83% of clearly different pairs in the right order, where our bar is 85%. All ten that measure over 300 µΩ cm came out at 0.4 to 0.7 of that. Only one of the 93 held nitrogen, and none was a boride or phosphide of an early transition metal.", "numerical_tests": "In tests on other cells, a 4×4×4 mesh moved seven resistivities by −2 to +7%. In PBEsol, 200 atoms moved three glasses' by about 1%, and raised a better conductor's by 19%. Our own sum on VASP's matrix elements agreed within 3% in three cells, in r²SCAN and PBEsol.", "cautions": ["Some of these results are doubtful; see the notes after them."], "at_300_k_microohm_cm": 194.0, "its_standard_error_over_the_cells": 4.0, "by_cell_microohm_cm": {"1": 196.0, "2": 195.0, "3": 208.0, "4": 193.0, "5": 181.0}, "at_other_broadenings_microohm_cm": {"0.05 eV": 207.0, "0.2 eV": 187.0, "0.4 eV": 176.0}, "notes_on_the_results": {"cautions": ["In cells 1, 2 and 4, the program found no broadening at which the conductivity is level at 300 K.", "Among the checked alloys that were calculated at 100 to 200 µΩ cm, one constant did as well as this method (22%), so a small difference from another such alloy may not be real."]}}, "thermal_conductivity": {"method": "The electrons' part is from the same Kubo–Greenwood sums, in r²SCAN without spin, by our plane-wave PAW DFT code. The vibrations' part is by the harmonic theory of Allen and Feldman, in r²SCAN without spin, by our plane-wave PAW DFT code. That relaxed the atoms of cells 1 and 2 again, and found the force constants by perturbation theory, at 500 eV and Γ with the levels smeared by 0.2 eV. They were interpolated to 4×4×4 wavevectors, and the theory's delta function was given a standard deviation of 0.65 to 0.66 meV. The structure is frozen at every temperature. Anharmonicity and the long free paths of sound waves are left out.", "known_error": "It failed our check on 17 totals from laboratories, with a root-mean-square error of the logarithm of 44%, against 42% for a guess from one resistivity for all. Without one paper's three Fe–Sn films, whose values are indirect, those are 27 and 39%. By a split made afterwards, the seven non-magnetic ones, all bulk glasses of Zr or Pd, give 9 and 15%, but are too few to judge by. The electrons' part has the resistivity's error. In five non-magnetic glasses the vibrations' part was 0.4 to 0.8 of what the measured total leaves after the Wiedemann–Franz law. Only room temperature was compared.", "total_at_300_k_w_per_m_k": 4.44, "electrons_part_at_300_k_w_per_m_k": 3.76, "their_lorenz_number_v2_per_k2": 2.43e-08, "vibrations_part_at_300_k_w_per_m_k": 0.68, "total_by_temperature_w_per_m_k": {"100 K": 1.76, "150 K": 2.48, "200 K": 3.15, "250 K": 3.8, "300 K": 4.44, "400 K": 5.72, "500 K": 7.02, "600 K": 8.34}}, "thermopower": {"method": "The same Kubo–Greenwood sums, in r²SCAN without spin, by our plane-wave PAW DFT code.", "known_error": "It isn't converged in the mesh or the broadening, and halving or doubling that flipped its sign in about a third of 270 alloys. In three papers' nine glasses, eight of them based on Ca or Ga, its sign was right, and its root-mean-square error was 4 µV/K, against 6 for guessing zero. It didn't follow their changes with composition.", "at_300_k_microvolt_per_k": -0.6, "its_standard_error_over_the_cells": 2.0, "at_other_broadenings_microvolt_per_k": {"0.05 eV": 1.5, "0.2 eV": -1.2}}, "density_of_states": {"method": "Our sums over the same levels, in r²SCAN without spin, by our plane-wave PAW DFT code, each broadened by exp(−x²/s²) with s = 0.15 eV, and counting both spins.", "known_error": "It wasn't checked against measurements. A measured Sommerfeld coefficient is larger than the bare one, by the electrons' coupling to vibrations and spins.", "at_the_fermi_level_per_ev_and_atom": 0.51, "bare_sommerfeld_coefficient_mj_per_k2_and_mole_of_atoms": 1.2, "by_depth_below_the_fermi_level_per_ev_and_atom": {"0.5 eV": 0.58, "1 eV": 0.64, "1.5 eV": 0.74, "2 eV": 0.8, "2.5 eV": 0.79, "3 eV": 0.75, "3.5 eV": 0.6, "4 eV": 0.39, "4.5 eV": 0.27, "5 eV": 0.35, "5.5 eV": 0.46, "6 eV": 0.55, "6.5 eV": 0.69, "7 eV": 1.16, "7.5 eV": 2.39, "8 eV": 1.26}}, "thermodynamics": {"method": "Our harmonic sums over the modes of cells 1 and 2, in r²SCAN without spin, by our plane-wave PAW DFT code, at constant volume and with no part for electrons or spins.", "known_error": "They weren't checked against measurements. They leave out anharmonicity, expansion, the glass transition and the configurational entropy.", "heat_capacity_j_per_g_k": {"100 K": 0.172, "150 K": 0.229, "200 K": 0.264, "250 K": 0.288, "300 K": 0.303, "400 K": 0.322, "500 K": 0.333, "600 K": 0.339}, "vibrational_entropy_at_300_k_j_per_k_and_mole_of_atoms": 27.1, "zero_point_energy_mev_per_atom": 47.8}, "notes_on_the_results": {"remarks": ["One melt gave no relaxation. The relaxation stalled."]}, "run_times": ["r²SCAN ground state and Kubo–Greenwood sums in our DFT code, 5 runs (100 atoms): 160 to 223 s each on 16 vCPUs (AMD EPYC).", "r²SCAN relaxation, perturbation theory and Allen–Feldman sums in our DFT code, 2 runs (100 atoms): 651 to 657 s each on 16 vCPUs (AMD EPYC)."]}